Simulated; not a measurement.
{"formula": "Sr2PdPt3Sb4", "space_group": "P-4m2", "property": "electric field gradients and quadrupole couplings", "method": {"name": "r²SCAN", "program": "our DFT code", "known_error": "These runs use's own PAW data, which differ from the ground state's."}, "notes": ["The gradients are for atoms at rest. Vzz is the tensor's principal value of largest size. A coupling is the size of eQVzz/h, for the isotope's tabulated quadrupole moment Q (Stone, IAEA, INDC(NDS)-0833, 2021). A site's number counts its element's sites in the structure's order.", "Spin–orbit coupling is left out, which can move the gradients at and beside Pt and Sb. In our tests it moved some heavy elements' by next to nothing, and Bi's in Bi₂Se₃ by over half."], "caution": "Some of these results are doubtful; see the notes after them.", "structure": {"cell": {"a": 4.691, "c": 10.634}, "sites": [["Sr", "2g", 0, 0.5, 0.2402], ["Pd", "1a", 0, 0, 0], ["Pt", "1b", 0.5, 0.5, 0], ["Pt", "2g", 0, 0.5, 0.6243], ["Sb", "1c", 0.5, 0.5, 0.5], ["Sb", "1d", 0, 0, 0.5], ["Sb", "2g", 0, 0.5, 0.8729]], "relaxed_in": "r²SCAN", "starting_structure": "a calculated one from the Alexandria database"}, "values": {"sites": {"Sr": {"Vzz_1e21_V_per_m2": 0.98, "asymmetry": 0.58, "isotope": "87Sr", "quadrupole_coupling_size_MHz": 7.22, "highest_NQR_line_MHz": 1.17}, "Pd": {"Vzz_1e21_V_per_m2": -0.15, "asymmetry": 0.0, "isotope": "105Pd", "quadrupole_coupling_size_MHz": 2.41, "highest_NQR_line_MHz": 0.724}, "Pt1": {"Vzz_1e21_V_per_m2": -3.51, "asymmetry": 0.0, "Vzz_axis": "along c"}, "Pt2": {"Vzz_1e21_V_per_m2": -4.49, "asymmetry": 0.04, "Vzz_axis": "along c (towards a neighbouring Sb)"}, "Sb1": {"Vzz_1e21_V_per_m2": -15.3, "asymmetry": 0.0, "isotope": "121Sb", "quadrupole_coupling_size_MHz": 201, "highest_NQR_line_MHz": 60.2}, "Sb2": {"Vzz_1e21_V_per_m2": -14.9, "asymmetry": 0.0, "isotope": "121Sb", "quadrupole_coupling_size_MHz": 196, "highest_NQR_line_MHz": 58.7}, "Sb3": {"Vzz_1e21_V_per_m2": -3.77, "asymmetry": 0.35, "isotope": "121Sb", "quadrupole_coupling_size_MHz": 49.6, "highest_NQR_line_MHz": 14.5}}}, "ground_state": {"method": "r²SCAN", "program": "our DFT code", "energy_above_hull_meV_per_atom": 0, "magnetic_order": "none"}, "notes_on_the_results": {"notes": ["By Löwdin's projections in our DFT code, Pt1's d orbitals hold 9.14 electrons, and dxy + dx²−y² − (dxz + dyz)/2 − dz² is −0.02, with z along the axis of Vzz; Pt2's d orbitals hold 9.09 electrons, and dxy + dx²−y² − (dxz + dyz)/2 − dz² is −0.04, with z along the axis of Vzz. These counts move charge from anions to cations, so they compare only between sites with like neighbours, and to about 0.03 electron. A positive imbalance makes Vzz more positive, but uneven p orbitals, which aren't counted, often outweigh it.", "The gradient at Pd, Pt1 and Pt2 is what is left of large parts that cancel. In our repeats of gradients over 0.3 × 10²¹ V/m² that passed our other checks, our DFT code's and VASP's sizes differed by over a quarter at 3 of 36 sites of Pd.", "At Sr, Pd, Sb1, Sb2 and Sb3, a coarser mesh of k-points may change the gradient by up to a quarter, or by 0.04 × 10²¹ V/m² where it is small.", "We haven't compared a gradient at Pt1 and Pt2 with measurement, so the known error doesn't cover it."]}, "run_times": {"this_property": ["Our DFT code, r²SCAN single point with electric field gradients (10 atoms, 1,690 k-points): 90 s on 4 vCPUs (Intel Xeon).", "Our DFT code, r²SCAN single point with electric field gradients on a coarser k-mesh as a check (10 atoms, 784 k-points): 2.5 min on 4 vCPUs (Intel Xeon).", "Our DFT code, r²SCAN single point (10 atoms, 384 k-points): 43 s on 4 vCPUs (AMD EPYC).", "Together these used 19 vCPU-minutes."]}}